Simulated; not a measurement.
{"title": "H* + H* → H₂(g), at the two atoms of one dimer (Si–H and Si–H) on H-covered Si(001)-2×1, with one C atom in the nearest like top site that isn't bonded to the site", "sort": "recombinative desorption", "process": "epitaxy on Si from the vapour, or its doping, pretreatment or contamination", "equation": "H* + H* → H₂(g)", "surface": "H-covered Si(001)-2×1, with one C atom in the nearest like top site that isn't bonded to the site: rows of dimers, eight to a cell. Each dangling bond bears H. The site is the two atoms of one dimer (Si and Si), which each bear H. In the equation, * marks a group on the surface.", "series": [{"series": "recombinative desorption, as a guest atom changes (reaction: H* + H* → H₂(g); crystal: Si; face: (001)-2×1; cover of the other sites: H; at the two atoms of one dimer (Si–H and Si–H))", "what_changes": "a guest atom", "here": "with one C atom in the nearest like top site that isn't bonded to the site"}, {"series": "recombinative desorption, as the cover of the other sites changes (reaction: H* + H* → H₂(g); crystal: Si; face: (001)-2×1; a guest atom: with one C atom in the nearest like top site that isn't bonded to the site; at the two atoms of one dimer (Si–H and Si–H))", "what_changes": "the cover of the other sites", "here": "H"}, {"series": "recombinative desorption, as the reaction changes (crystal: Si; face: (001)-2×1; cover of the other sites: H; site: the two atoms of one dimer; a guest atom: with one C atom in the nearest like top site that isn't bonded to the site)", "what_changes": "the reaction", "here": "H* + H* → H₂(g), at the two atoms of one dimer (Si–H and Si–H)"}, {"series": "recombinative desorption, as the site changes (reaction: H* + H* → H₂(g); crystal: Si; face: (001)-2×1; cover of the other sites: H; a guest atom: with one C atom in the nearest like top site that isn't bonded to the site)", "what_changes": "the site", "here": "at the two atoms of one dimer (Si–H and Si–H)"}], "method": {"slab": "The slab has 7 atomic layers, and was built at the bulk's r²SCAN+rVV10 lattice constants. Its lowest two layers are held, as is the underside's ending of H. The top's reconstruction and cover were chosen, and weren't tested against others. For this record DFT relaxed all but the 64 held atoms of the slab's 160 (Si₁₁₁CH₄₈), in a periodic cell of 15.37 by 15.37 Å at 90° (2.36 nm²) that is 25 Å high.", "dft": "Plane-wave PAW DFT in our DFT code, with a cutoff of 510 eV (around which the plane waves fade out), the single k-point (0.25, 0.25), Gaussian smearing of 0.02 eV and a dipole correction. Each gas is one molecule in a box, at the same cutoff. Structures were converged on r²SCAN+rVV10's own forces, to 0.03 eV/Å unless a doubt says otherwise, by our optimiser, in which a learned potential only chooses the next point. Each energy is then a single point with a search for lower electronic states, magnetic ones included. The values in HSE06-D3(BJ), rev-vdW-DF2 and RPBE are such single points on r²SCAN+rVV10's structures, and not those methods' own minima or saddles. RPBE has no dispersion term, so can put a state that dispersion binds, as it does a large adsorbed molecule, far too high.", "search": "Paths were searched with the potential PET-MAD (PET-MAD-S 1.6, learned from r²SCAN without spin), with D3(BJ) added. From 3 choices of reacting atoms it relaxed 96 poses with the bonds half made, tried to climb from 3 of them to saddles, and drove the bonds from 10 other starts, and found 13 paths, repeats included. 2 of the lowest paths were then tried in DFT. The record gives one that runs downhill from the gas if there is one, and otherwise the lowest, preferring those without side reactions. Each saddle has a negative curvature in DFT, and was followed down on both sides. A lower path, or another reaction altogether, may exist.", "clusters": "A value “on a cluster” is the slab's in HSE06-D3(BJ), plus the named method's less HSE06-D3(BJ)'s on H14Si9, which is cut from each structure around the reacting atoms, with H on its 12 cut bonds. A gas is its own cluster. Those runs are our DFT code's, all-electron and scalar-relativistic, with the functionals in x2c-TZVPPall with added diffuse functions, and with no counterpoise correction. CCSD(T) is on restricted Hartree–Fock orbitals, with a frozen core and frozen natural orbitals, in x2c-TZVPPall, and MP2 adds the step to x2c-QZVPPall with diffuse functions, without extrapolating. Whatever the cluster leaves out, such as most of a molecule's binding by dispersion, stays the hybrid's. As a test of the cut, the change from r²SCAN+rVV10 to HSE06-D3(BJ) in the barrier differs by 0.03 eV between cluster and slab, or 1% of that value.", "zero_point_terms": "They are harmonic, from the vibrations of 8 atoms at and around the reacting bonds, with all the others held. Each is for r²SCAN+rVV10's own states, and needn't suit a method whose value is between others."}, "known_errors": ["This sort of step missed our check against measurements. Against 6 measured barriers to the desorption of H₂ from Si, Ge and diamond, and of HCl and HBr from Ge, with zero-point terms added and the lowest of our mechanisms for each, r²SCAN+rVV10 was off by 0.33 eV on average (15% of their mean size), and too high in 4. On the same structures the error was 0.34 eV (15%) in HSE06-D3(BJ), 0.43 eV (19%) in rev-vdW-DF2, 0.49 eV (21%) in RPBE. Of 8 differences over 0.3 eV between those cases, r²SCAN+rVV10 had the right sign in 8, and was off by 0.63 eV (39%) on average. Most of the references rest on desorption peaks with an assumed prefactor, and are uncertain by about 15%. The largest misses, on diamond, are each for one mechanism. ", "In 94 random steps of this kind, a second search with two to four times the tries found a path more than 0.1 eV lower, or one with no barrier, in 6, where barriers averaged 1.0 eV. Six slower ones hadn't ended, and neither search can find a mechanism that wasn't among its routes.", "On our structures, mostly of non-metals, VASP's single points repeated 133 of r²SCAN+rVV10's barriers to 0.008 eV on average (1% of their mean size), and 159 reaction energies to 0.012 eV (1%). A finer k-mesh moved such values by under 0.01 eV on average (under 1%), and by 0.17 eV at most.", "Energies are electronic ones, extrapolated to no smearing, with no zero-point, thermal or entropy terms and no spin–orbit coupling. They hold for this slab and coverage, and the slab's size wasn't varied for this case."], "reacting_bonds": {"site_and_mechanism": "the two groups join and leave", "bonds_to_form": ["H159–H160"], "bonds_to_break": ["Si11–H159", "Si12–H160"], "pairs_that_the_search_drew_together": ["Si11–H160"]}, "outcome": "One saddle was found on the path.", "values": [{"quantity": "barrier", "definition": "The energy of the saddle less that of the surface before the step.", "eV": {"r²SCAN+rVV10": 2.66, "CCSD(T) on a cluster": 2.84, "HSE06-D3(BJ)": 2.62, "rev-vdW-DF2": 2.49, "RPBE": 2.51, "ωB97M-V on a cluster": 2.83}, "agreement": "The slab's 3 methods with dispersion span 0.17 eV, or 6% of r²SCAN+rVV10's value.", "zero_point_term_to_add_eV": {"r²SCAN+rVV10": -0.09}}, {"quantity": "reverse barrier", "definition": "The energy of the saddle less that of the path's end.", "eV": {"r²SCAN+rVV10": 0.5, "CCSD(T) on a cluster": 0.72, "HSE06-D3(BJ)": 0.52, "rev-vdW-DF2": 0.6, "RPBE": 0.65, "ωB97M-V on a cluster": 0.61}, "agreement": "The slab's 3 methods with dispersion span 0.10 eV, or 20% of r²SCAN+rVV10's value.", "zero_point_term_to_add_eV": {"r²SCAN+rVV10": 0.02}}, {"quantity": "reaction energy", "definition": "The energy of the products apart less that of the surface before the step. It's negative where the step releases energy. The surface after is the lowest of 3 relaxed forms.", "eV": {"r²SCAN+rVV10": 2.18, "CCSD(T) on a cluster": 2.13, "HSE06-D3(BJ)": 2.16, "rev-vdW-DF2": 1.94, "RPBE": 1.83, "ωB97M-V on a cluster": 2.28}, "agreement": "The slab's 3 methods with dispersion agree on the sign, and span 0.24 eV, or 11% of r²SCAN+rVV10's value. RPBE, without dispersion, has the same sign as r²SCAN+rVV10.", "zero_point_term_to_add_eV": {"r²SCAN+rVV10": -0.16}}, {"quantity": "reaction energy before anything leaves", "definition": "The energy of the path's end less that of the surface before the step.", "eV": {"r²SCAN+rVV10": 2.17, "CCSD(T) on a cluster": 2.12, "HSE06-D3(BJ)": 2.1, "rev-vdW-DF2": 1.9, "RPBE": 1.86, "ωB97M-V on a cluster": 2.22}, "agreement": "The slab's 3 methods with dispersion agree on the sign, and span 0.27 eV, or 12% of r²SCAN+rVV10's value. RPBE, without dispersion, has the same sign as r²SCAN+rVV10.", "zero_point_term_to_add_eV": {"r²SCAN+rVV10": -0.11}}, {"quantity": "desorption energy of what leaves", "definition": "The energy of the products apart less that of the path's end. It includes the surface's relaxation afterwards, and no barrier to it was searched for.", "eV": {"r²SCAN+rVV10": 0.01, "CCSD(T) on a cluster": 0.01, "HSE06-D3(BJ)": 0.05, "rev-vdW-DF2": 0.04, "RPBE": -0.03, "ωB97M-V on a cluster": 0.06}, "agreement": "The slab's 3 methods with dispersion agree on the sign, and span 0.04 eV.", "zero_point_term_to_add_eV": {"r²SCAN+rVV10": -0.05}}], "rate_constants": {"about": "log₁₀ of rates in s⁻¹ over one saddle at one site, by harmonic transition-state theory. Each takes its method's energies, and r²SCAN+rVV10's quantum vibrations of the atoms that the zero-point terms cover, with those under 50 cm⁻¹ raised to that. The spread is that of the methods with dispersion. It isn't the whole error, since tunnelling, other paths, anharmonic motion and the other atoms' entropy are left out. None is given where a barrier is too low for the theory, or from a molecule that the method binds by under 3kT. They haven't been checked against measurements, and aren't rates of growth or etching.", "tables": [{"of": "From the surface before the step over the saddle.", "rates": [{"celsius": 400, "log10_per_second": {"r²SCAN+rVV10": -6.1, "CCSD(T) on a cluster": -7.4, "HSE06-D3(BJ)": -5.8, "rev-vdW-DF2": -4.8, "RPBE": -4.9, "ωB97M-V on a cluster": -7.3}, "spread_in_decades": 2.6}, {"celsius": 600, "log10_per_second": {"r²SCAN+rVV10": -1.6, "CCSD(T) on a cluster": -2.6, "HSE06-D3(BJ)": -1.4, "rev-vdW-DF2": -0.6, "RPBE": -0.7, "ωB97M-V on a cluster": -2.5}, "spread_in_decades": 2.0}, {"celsius": 800, "log10_per_second": {"r²SCAN+rVV10": 1.2, "CCSD(T) on a cluster": 0.4, "HSE06-D3(BJ)": 1.4, "rev-vdW-DF2": 2.0, "RPBE": 2.0, "ωB97M-V on a cluster": 0.5}, "spread_in_decades": 1.6}, {"celsius": 1000, "log10_per_second": {"r²SCAN+rVV10": 3.2, "CCSD(T) on a cluster": 2.5, "HSE06-D3(BJ)": 3.3, "rev-vdW-DF2": 3.8, "RPBE": 3.8, "ωB97M-V on a cluster": 2.5}, "spread_in_decades": 1.3}]}]}, "notes": ["HSE06-D3(BJ)'s values, and those on a cluster that build on them, are less sure, since the program warned of the path's end (dispersion reference change)."], "states": {"about": "All of these are r²SCAN+rVV10's, unless a key names another method. An atom's number is its place in the cell, and a bonded neighbour is any atom within about 1.3 times the sum of the covalent radii, which at a saddle can be a mere contact. Energies count from the surface before the step, with any arriving gas far away. An imaginary wavenumber is from DFT's curvature along a direction that the optimiser's model gave, so its size is a lower limit. Stiff vibrations are the harmonic ones above 1300 cm⁻¹, of the atoms around the reacting bonds alone. Bader's charges are left out where their basins were doubtful, and on a slab with covalent bonds between like atoms, where their signs can mislead. Löwdin's are on another scale, and are too positive by the electrons that their orbitals miss, as their mean shows. A slab's gap and edges are those of the whole thin slab at its k-points, surface states and underside included, so they aren't the material's own. Those points omit Γ, so they can overstate even the slab's gap, and serve only to compare states. Where a molecule has no bound empty level, its LUMO is a state of its box. The dipole is the whole cell's, and is positive where its positive end is on top.", "in_order": [{"state": "the surface before the step", "is": "a minimum", "energy_eV": 0.0, "lengths_Å": {"H159–H160": 3.47, "Si11–H159": 1.49, "Si12–H160": 1.49, "Si11–H160": 3.26}, "stiff_vibrations_per_cm": [2147, 2158], "bonded_neighbours_Å": {"Si11": "H159 1.49, Si27 2.40, Si12 2.41, Si23 2.41", "Si12": "H160 1.49, Si24 2.35, Si28 2.36, Si11 2.41", "H159": "Si11 1.49", "H160": "Si12 1.49"}, "loewdin_charges_e": {"Si11": 0.12, "Si12": 0.15, "H159": -0.05, "H160": -0.04, "mean of all atoms": 0.04}, "gap_eV": {"r²SCAN+rVV10": 1.91, "HSE06-D3(BJ)": 2.37}, "band_edges_from_the_vacuum_eV": {"r²SCAN+rVV10": {"highest_filled": -5.32, "lowest_empty": -3.41}, "HSE06-D3(BJ)": {"highest_filled": -5.57, "lowest_empty": -3.2}}, "dipole_e_Å": 0.26}, {"state": "the path's start", "is": "a minimum", "energy_eV": 0.0, "lengths_Å": {"H159–H160": 3.47, "Si11–H159": 1.49, "Si12–H160": 1.49, "Si11–H160": 3.27}}, {"state": "the saddle", "is": "a saddle", "energy_eV": 2.66, "lengths_Å": {"H159–H160": 0.95, "Si11–H159": 1.69, "Si12–H160": 2.15, "Si11–H160": 1.72}, "angles_deg": {"Si11–H159–H160": 76, "Si12–H160–H159": 149}, "imaginary_wavenumber_per_cm": 780, "stiff_vibrations_per_cm": [1475, 1934], "bonded_neighbours_Å": {"Si11": "H159 1.69, H160 1.72, Si27 2.40, Si23 2.40, Si12 2.42", "Si12": "Si24 2.38, Si28 2.39, Si11 2.42", "H159": "H160 0.95, Si11 1.69", "H160": "H159 0.95, Si11 1.72"}, "loewdin_charges_e": {"Si11": 0.23, "Si12": -0.23, "H159": 0.05, "H160": 0.16, "mean of all atoms": 0.04}, "gap_eV": {"r²SCAN+rVV10": 1.54, "HSE06-D3(BJ)": 1.95}, "dipole_e_Å": 0.29}, {"state": "the path's end", "is": "a minimum", "energy_eV": 2.17, "lengths_Å": {"H159–H160": 0.74, "Si11–H159": 3.21, "Si12–H160": 4.03, "Si11–H160": 3.08}, "stiff_vibrations_per_cm": [4384], "bonded_neighbours_Å": {"Si11": "Si12 2.30, Si23 2.38, Si27 2.38", "Si12": "Si11 2.30, Si24 2.37, Si28 2.38", "H159": "H160 0.74", "H160": "H159 0.74"}, "loewdin_charges_e": {"Si11": 0.19, "Si12": -0.14, "H159": 0.04, "H160": 0.04, "mean of all atoms": 0.04}, "gap_eV": {"r²SCAN+rVV10": 1.16, "HSE06-D3(BJ)": 1.55}, "dipole_e_Å": 0.22}, {"state": "the surface after the step", "is": "a minimum", "bonded_neighbours_Å": {"Si11": "Si12 2.28, Si27 2.41, Si23 2.43", "Si12": "Si11 2.28, Si24 2.31, Si28 2.33"}, "loewdin_charges_e": {"Si11": -0.17, "Si12": 0.19, "mean of all atoms": 0.04}, "gap_eV": {"r²SCAN+rVV10": 1.13, "HSE06-D3(BJ)": 1.51}, "band_edges_from_the_vacuum_eV": {"r²SCAN+rVV10": {"highest_filled": -5.02, "lowest_empty": -3.88}, "HSE06-D3(BJ)": {"highest_filled": -5.19, "lowest_empty": -3.68}}, "dipole_e_Å": 0.19}, {"state": "the leaving gas", "is": "a molecule of H₂", "lengths_Å": {"H159–H160": 0.74}, "stiff_vibrations_per_cm": [4430], "bonded_neighbours_Å": {"H159": "H160 0.74", "H160": "H159 0.74"}, "loewdin_charges_e": {"H159": 0.04, "H160": 0.04, "mean of all atoms": 0.04}, "homo_lumo_gap_eV": {"r²SCAN+rVV10": 10.91, "HSE06-D3(BJ)": 11.49}}]}, "structures": {"about": "Positions in Å of the reacting groups and the atoms that hold them, with the vacuum along +z. The slab is periodic in its plane, so two bonded atoms may be printed a cell apart. The minima and saddles are r²SCAN+rVV10's.", "the path's start": "Si11 8.39 7.54 14.97; Si12 10.80 7.66 14.98; Si23 7.89 5.53 13.74; Si24 11.37 5.74 13.75; Si27 7.79 9.55 13.79; Si28 11.41 9.60 13.78; H159 7.87 7.56 16.36; H160 11.34 7.63 16.37", "the saddle": "Si11 8.60 7.55 14.66; Si12 10.95 7.66 15.21; Si23 7.89 5.46 13.70; Si24 11.35 5.80 13.79; Si27 7.80 9.62 13.76; Si28 11.40 9.54 13.81; H159 8.15 7.60 16.29; H160 9.10 7.64 16.30", "the path's end": "Si11 8.73 7.54 14.55; Si12 10.94 7.66 15.18; Si23 7.89 5.47 13.74; Si24 11.35 5.78 13.80; Si27 7.80 9.59 13.77; Si28 11.40 9.55 13.81; H159 6.86 7.92 17.13; H160 7.57 7.92 17.38"}, "run_times": ["relaxations with the learned potential PET-MAD and D3(BJ) (160 atoms): 42 s on 8 vCPUs (AMD EPYC).", "search for the step's paths with the learned potential PET-MAD and D3(BJ) (160 atoms): 942 s on 16 vCPUs (AMD EPYC).", "r²SCAN+rVV10 relaxation in our DFT code, with the learned potential PET-MAD choosing the steps, 4 runs (158 to 160 atoms): 59 to 114 s each on 16 vCPUs (AMD EPYC).", "r²SCAN+rVV10 single point in our DFT code, with a search for lower electronic states, 8 runs (158 to 160 atoms): 109 to 222 s each on 16 vCPUs (AMD EPYC).", "r²SCAN+rVV10 search for saddles and their ends in our DFT code, with the learned potential PET-MAD choosing the steps (160 atoms): 1,088 s on 16 vCPUs (AMD EPYC).", "r²SCAN+rVV10 relaxation of a molecule in our DFT code, with the learned potential PET-MAD choosing the steps (2 atoms): 16 s on 8 vCPUs (AMD EPYC).", "r²SCAN+rVV10 single point of a molecule in our DFT code, with a search for lower electronic states (2 atoms): 18 s on 8 vCPUs (AMD EPYC).", "rev-vdW-DF2 single point of a molecule in our DFT code, with a search for lower electronic states (2 atoms): 12 s on 8 vCPUs (AMD EPYC).", "RPBE single point of a molecule in our DFT code, with a search for lower electronic states (2 atoms): 7 s on 8 vCPUs (AMD EPYC).", "HSE06-D3(BJ) single point of a molecule in our DFT code, with a search for lower electronic states (2 atoms): 11 s on 8 vCPUs (AMD EPYC).", "rev-vdW-DF2 single point in our DFT code, with a search for lower electronic states (160 atoms): 57 s on 16 vCPUs (AMD EPYC).", "RPBE single point in our DFT code, with a search for lower electronic states (160 atoms): 42 s on 16 vCPUs (AMD EPYC).", "HSE06-D3(BJ) single point in our DFT code, with a search for lower electronic states (160 atoms): 22 s on one H200.", "rev-vdW-DF2 single points on 3 structures in our DFT code, with a search for lower electronic states (160 atoms): 175 s on 16 vCPUs (AMD EPYC).", "RPBE single points on 3 structures in our DFT code, with a search for lower electronic states (160 atoms): 210 s on 16 vCPUs (AMD EPYC).", "HSE06-D3(BJ) single points on 3 structures in our DFT code, with a search for lower electronic states (160 atoms): 71 s on one H200.", "r²SCAN+rVV10 force constants by finite differences in our DFT code, 4 runs (158 to 160 atoms): 314 to 804 s each on 16 vCPUs (AMD EPYC, Intel Xeon).", "r²SCAN+rVV10 force constants by finite differences in our DFT code (2 atoms): 17 s on 8 vCPUs (AMD EPYC).", "single points of a molecule or a capped cluster in HSE06-D3(BJ), ωB97M-V, r²SCAN+rVV10, in a triple-zeta basis, in our DFT code, 5 runs (2 to 23 atoms): 4 to 91 s each on 8 vCPUs (AMD EPYC, Intel Xeon).", "CCSD(T) of a molecule or a capped cluster in a triple-zeta basis, with MP2 in a quadruple-zeta one, in our DFT code, 4 runs (21 to 23 atoms): 61 to 95 s each on 32 vCPUs (AMD EPYC).", "CCSD(T) of a molecule or a capped cluster in a triple-zeta basis, with MP2 in a quadruple-zeta one, in our DFT code (2 atoms): 5 s on 8 vCPUs (AMD EPYC)."]}